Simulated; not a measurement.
{"formula": "RbPd(SO4)2", "space_group": "C2/m", "property": "refractive index and optical absorption", "method": {"name": "r²SCAN by independent particles, moved to HSE06's gap, without excitons, local fields, phonons or spin–orbit coupling", "program": "dft", "known_error": "We have no test on magnets, and in our tests on 54 other crystals with direct gaps over 1.2 eV, it missed the refractive index measured below the gap by 3% on average."}, "notes": ["The onsets share the error of HSE06's gap. In our one test on a magnet of a 4d or 5d metal HSE06's gap was about 2 eV wider than the measured one, and in 44 magnetic insulators of 3d metals it missed by 0.7 eV on average.", "The remaining notes are on the crystal's structure and ground state.", "r²SCAN can choose the wrong magnetic order, or give one to a crystal that really has none."], "caution": "Some of these results are doubtful; see the notes after them.", "structure": {"cell": {"a": 8.393, "b": 5.16, "c": 8.264, "beta": 93.73}, "sites": [["Rb", "2a", 0, 0, 0], ["Pd", "2c", 0, 0, 0.5], ["S", "4i", 0.38, 0, 0.6884], ["O", "4i", 0.2651, 0, 0.5491], ["O", "4i", 0.3171, 0, 0.8478], ["O", "8j", 0.0122, 0.2644, 0.3187]], "relaxed_in": "r²SCAN", "starting_structure": "a calculated one from the Alexandria database"}, "values": {"refractive_index_at_long_wavelengths": 1.85, "electronic_permittivity": 3.44, "refractive_index_at_589_nm": 1.98, "refractive_index_at_589_nm_by_polarisation": {"at 39° from a": 1.84, "at 35° from c": 2.03, "along b": 2.06}, "birefringence_at_long_wavelengths": 0.169, "birefringence_at_589_nm": 0.226, "abbe_number": null, "onset_of_direct_absorption_at_1_per_μm_eV": 2.67, "onset_above_band_gap_eV": 0.53, "onset_of_direct_absorption_at_10_per_μm_eV": 2.82, "direct_absorption_at_589_nm_per_μm": 0, "efficiency_of_an_ideal_solar_cell_0.5_μm_thick_by_direct_absorption_percent": 7.6}, "ground_state": {"method": "r²SCAN", "program": "dft", "energy_above_hull_meV_per_atom": 0, "magnetic_order": "antiferromagnetic"}, "notes_on_the_results": {"notes": ["Every transition is moved up by 1.35 eV, which makes the least direct gap 2.20 eV, as in HSE06. The band gap in HSE06 is 2.15 eV, and without phonons nothing is absorbed between the two.", "The transition across r²SCAN's least direct gap is forbidden or nearly so: its Kane energy 2|p|²/m is under 0.01 eV. No transition at that point up to 3.0 eV higher has a mean Kane energy of 1 eV.", "Direct absorption that is under 1 per μm, but can still matter in a thick piece, begins at the least direct gap of 2.20 eV.", "Some polarisation reaches 1 per μm at 2.66 eV, and at 3.37 eV all of them do, a spread of 0.72 eV. The first polarisation lies at 10° from a and the last at 42° from a, 52° apart. In between, the strongest absorption falls back to 1.8 per μm, at 3.11 eV.", "Up to 9 eV, the mean ε₂, smoothed by 0.1 eV, has peaks of 1.5 at 2.9 eV, 3.8 at 4.1 eV and 2.3 at 6.0 eV.", "The mean index rises by 0.1770 from 656 to 486 nm, for an Abbe number of 5.5, which doesn't count, since the crystal absorbs at or near those wavelengths.", "Sunlight (AM1.5G) offers 11.6 mA/cm² above the band gap of 2.15 eV, of which a film 500 nm thick on a mirror, with no reflection at its front, absorbs 4.5 by direct transitions. With only the radiative loss of a perfect absorber with that gap, a film's efficiency would be 7.6%. That is as uncertain as the absorption near the edge.", "The shift exceeds the gap that it corrects, so the strength of the absorption near the edge is uncertain. Where that absorption is strong, the index is uncertain too, even at long wavelengths. In a magnet one shift for all transitions is crude, and those within an ion's own shell, which colour many such crystals, are missing.", "The remaining notes are on the crystal's structure and ground state.", "Without a U, the gap in r²SCAN of a compound with moments on an open d shell can be several times too narrow."]}, "run_times": {"this_property": ["HSE06 single point with band energies (24 atoms, 30 k-points, bands at 6 k-points, spin-polarised): 79 s on 16 vCPUs (Intel Xeon).", "r²SCAN single point with independent-particle optics (24 atoms, 120 k-points, 60-point k-mesh for the optics, 172 bands, k·p interpolation between the k-points, spin-polarised): 87 s on 16 vCPUs (Intel Xeon).", "r²SCAN single point with independent-particle optics (24 atoms, 120 k-points, 1 k-point for the optics, 42 empty bands, spin-polarised): 30 s on 16 vCPUs (Intel Xeon).", "Together these used 52 vCPU-minutes."]}}